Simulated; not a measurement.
{"formula": "Nb4GaC2Sb", "space_group": "P-6m2", "property": "orbital make-up of the electronic states", "method": {"name": "r²SCAN, with Löwdin's projections of the states", "program": "our DFT code", "known_error": "In our tests on 61 crystals, our DFT code and VASP agreed within 0.05 eV on a centre and 1 point on a share nine times in ten, but another choice of orbitals often changes a share by 10 to 60% of itself, and typically moves a centre by 0.1 eV, or by 0.3 for an early metal's d and 0.7 for a metal's p."}, "notes": ["Our DFT code projects the states on free atoms' orbitals, made orthogonal by Löwdin's method, and our own script averages over energy, so counts and shares are approximate.", "A shell's centre is the mean energy of the middle 80% of its filled states, over all its element's atoms, and its marks are the means around their 10% and 90% points. Its count includes its share of the bonds, so a formally empty shell has one too.", "Energies are from the Fermi level, and states are counted down to −17 eV. A shell may have gaps between its marks, so its centre is a mean and needn't be a level. Weight in a distant band can pull a mark far out, and the centre too.", "Densities of states are of both spins, and are converged to about 5%, except beside narrow peaks and in dips. Those at the Fermi level are averaged over about 0.1 eV, so beside a steep edge they take in its tail.", "The rest of the states lies in shells that aren't named, such as most elements' outer s, or in no orbital, as between the atoms. Most metals' empty p shells aren't projected on, so their neighbours' counts and shares take in part of that weight.", "These states are calculated without spin–orbit coupling, which would split Sb 5p."], "values": {"filled_shells": {"Nb 4d": {"electrons_per_atom": 4.1, "centre_eV": -3.3, "lower_mark_eV": null, "upper_mark_eV": -0.6}, "Ga 4s": {"electrons_per_atom": 1.1, "centre_eV": -6.41, "lower_mark_eV": -8.5, "upper_mark_eV": -3.7}, "Ga 4p": {"electrons_per_atom": 2.1, "centre_eV": -2.73, "lower_mark_eV": -6.9, "upper_mark_eV": -1.1}, "C 2p": {"electrons_per_atom": 3.2, "centre_eV": -4.68, "lower_mark_eV": -6.0, "upper_mark_eV": -3.3}, "Sb 5s": {"electrons_per_atom": 1.5, "centre_eV": -10.36, "lower_mark_eV": -12.6, "upper_mark_eV": -5.5}, "Sb 5p": {"electrons_per_atom": 3.4, "centre_eV": -4.17, "lower_mark_eV": null, "upper_mark_eV": -1.1}}, "states_at_the_fermi_level_per_eV_per_atom": 0.34, "mean_states_per_eV_per_atom_in_ranges_from_the_fermi_level": {"−1.5 to 0 eV": 0.42, "−0.3 to 0 eV": 0.3, "0 to 0.3 eV": 0.46, "0 to 1.5 eV": 0.53}, "shares_at_the_fermi_level_percent": {"Nb 4d": 80, "C 2p": 5, "Ga 4p": 5, "Sb 5p": 4, "Sb 5s": 1, "Ga 4s": 1, "the rest": 4}, "states_at_the_fermi_level_per_eV_per_atom_of_its_element": {"Nb 4d": 0.54, "Ga 4s": 0.019, "Ga 4p": 0.13, "C 2p": 0.071, "Sb 5s": 0.033, "Sb 5p": 0.11}}, "structure": {"cell": {"a": 3.258, "c": 13.213}, "sites": [["Nb", "2g", 0, 0, 0.3336], ["Nb", "2h", "1/3", "2/3", 0.1589], ["Ga", "1a", 0, 0, 0], ["C", "2i", "2/3", "1/3", 0.246], ["Sb", "1d", "1/3", "2/3", 0.5]], "relaxed_in": "r²SCAN", "starting_structure": "a calculated one from the Open Quantum Materials Database"}, "ground_state": {"method": "r²SCAN", "program": "our DFT code", "energy_above_hull_meV_per_atom": 53, "magnetic_order": "none"}, "notes_on_the_results": {"notes": ["Part of Nb 4d lies far down, among the s bands, which pull its lower mark down to −8.0 eV, so that isn't given as a value.", "Part of Sb 5p lies far down, among the s bands, which pull its lower mark down to −7.7 eV, so that isn't given as a value.", "Within 1.5 eV of the Fermi level the density of states, per eV and atom and averaged over about 0.1 eV, is highest (0.76) at the upper end of that range. Within 1.5 eV of the Fermi level it is lowest (0.28) at −1.45 eV."]}, "run_times": {"this_property": ["Our DFT code, r²SCAN single point with density of states (8 atoms, 507 k-points, 2,645-point k-mesh for the density of states): 51 s on 4 vCPUs (AMD EPYC)."]}}